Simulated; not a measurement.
{"formula": "CsOH", "space_group": "Cmc2_1", "property": "relaxed structure and ground state", "method": {"name": "PBEsol", "program": "dft", "in_general": "The crystal is relaxed with density functional theory in a plane-wave PAW code, using PBEsol, a GGA functional, with spin. DFT starts from a learned potential's guess (PET-MAD or PET-OMat) where that lies near the starting structure, and from the starting structure too where the guess goes far. A few collinear magnetic orders are tried wherever a moment survives, and the relaxation keeps the starting symmetry unless such an order lowers it. All this is at 0 K, for perfectly ordered crystals, without zero-point energy, spin–orbit coupling, a Hubbard U or long-range dispersion forces.", "caveats": ["At room temperature it is in Cmcm, with each H in one of two places at random. This is an ordered model of it."]}, "values": {"volume_Å3_per_atom": 17.48, "density_g_per_cm3": 4.75, "formation_energy_eV_per_atom": -1.359, "band_gap_eV": 3.93, "least_direct_gap_eV": 3.93, "magnetic_order": "none"}, "structure": {"cell": {"a": 4.304, "b": 11.115, "c": 4.385}, "sites": [["Cs", "4a", 0, 0.1388, 0], ["O", "4a", 0, 0.4129, 0.0349], ["H", "4a", 0, 0.471, 0.863]], "relaxed_in": "PBEsol", "starting_structure": "a calculated one from the Materials Project", "before_relaxation": {"space_group": "Cmc2_1", "cell": {"a": 4.322, "b": 11.383, "c": 4.504}, "sites": [["Cs", "4a", 0, 0.1384, 0], ["O", "4a", 0, 0.4083, 0.0287], ["H", "4a", 0, 0.467, 0.8709]]}}, "notes_on_the_results": {"notes": ["Relaxed CsOH: space group Cmc2_1, 6 atoms in the primitive cell, 17.48 Å³ per atom, 4.75 g/cm³", "Neighbours: Cs has 7 O at 3.02 to 3.31 Å. O has 1 H at 0.99 Å and 7 Cs at 3.02 to 3.31 Å. H has 1 O at 0.99 Å, and faces 1 O at 1.93 Å (O–H···O 179°). The shortest Cs–Cs distance is 3.78 Å.", "Formation energy: −1.359 eV per atom, from bcc Cs (space group Im-3m), O₂ molecules and H₂ molecules.", "Magnetism: no moments survive from a start with parallel spins.", "Band gap (PBEsol): 3.93 eV, direct, at Γ. The conduction bands are as low at the zone-boundary point k = (0, 1, 0), to within 0.01 eV. Here k is in the reciprocal axes of the conventional cell."]}, "run_times": {"this_calculation": ["PBEsol single point, 2 runs (6 atoms): 7 s (96 k-points, spin-polarised) and 9 s (420 k-points) on 4 vCPUs (Intel Xeon).", "PBEsol relaxation (6 atoms, 96 k-points, 7 steps): 10 s on 4 vCPUs (Intel Xeon).", "PBEsol single point with band energies, 3 runs (6 atoms, 120 k-points): from 5 s (bands at 15 k-points) to 9 s (bands at 115 k-points) on 4 vCPUs (Intel Xeon), summing to 20 s.", "Together these used 3.1 vCPU-minutes."]}}